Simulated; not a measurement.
{"formula": "K3TlFe2Cl9", "space_group": "Cm", "property": "refractive index and optical absorption", "method": {"name": "r²SCAN+U+rVV10 by independent particles, moved to HSE06's gap, without excitons, local fields, phonons or spin–orbit coupling", "program": "dft", "known_error": "We have no test on magnets, and in our tests on 54 other crystals with direct gaps over 1.2 eV, it missed the refractive index measured below the gap by 3% on average."}, "notes": ["In a magnet one shift for all transitions is crude, and those within an ion's own shell, which colour many such crystals, are missing. If p, d or f levels of Tl form a band edge, spin–orbit coupling mixes them, which can brighten a weak or forbidden transition, though not one that parity forbids.", "The onsets share the error of HSE06's gap. In our tests on 44 magnetic insulators of 3d metals, HSE06 missed the measured gap, mostly an edge of absorption, by 0.7 eV on average, and was usually too wide.", "Coordinates of k are in the reciprocal axes of the conventional cell.", "The remaining notes are on the crystal's structure and ground state.", "In our tests on five chlorides and bromides, the gap in r²SCAN with a U was up to 1.5 eV too narrow.", "r²SCAN+U+rVV10 can choose the wrong magnetic order, or give one to a crystal that really has none.", "With a U, an order of the d orbitals can distort a crystal far more than it really does."], "caution": "The crystal's structure or ground state is in some doubt; see the notes after the results.", "values": {"refractive_index_at_long_wavelengths": 1.93, "electronic_permittivity": 3.71, "refractive_index_at_589_nm": 2.44, "refractive_index_at_589_nm_by_polarisation": {"along b": 2.32, "along a": 2.39, "along c": 2.61}, "birefringence_at_long_wavelengths": 0.071, "birefringence_at_589_nm": 0.289, "abbe_number": null, "onset_of_direct_absorption_at_1_per_μm_eV": 1.96, "onset_above_band_gap_eV": 0.39, "onset_of_direct_absorption_at_10_per_μm_eV": 2.13, "direct_absorption_at_589_nm_per_μm": 8.2, "efficiency_of_an_ideal_solar_cell_0.5_μm_thick_by_direct_absorption_percent": 17.8}, "structure": {"cell": {"a": 12.18, "b": 6.994, "c": 9.503, "beta": 90.61}, "sites": [["K", "2a", 0, 0, 0], ["K", "2a", 0.3118, 0, 0.2923], ["K", "2a", 0.6471, 0, 0.6239], ["Tl", "2a", 0.332, 0, 0.8145], ["Fe", "2a", 0.6578, 0, 0.163], ["Fe", "2a", 0.9814, 0, 0.4634], ["Cl", "2a", 0.0984, 0, 0.666], ["Cl", "2a", 0.4779, 0, 0.0629], ["Cl", "2a", 0.8566, 0, 0.2622], ["Cl", "4b", 0.0974, 0.2458, 0.35], ["Cl", "4b", 0.2149, 0.2532, 0.0079], ["Cl", "4b", 0.3727, 0.2594, 0.5618]], "relaxed_in": "r²SCAN+U+rVV10 (U = 2.5 eV on Fe)", "starting_structure": "a calculated one from the Alexandria database"}, "ground_state": {"method": "r²SCAN+U+rVV10", "program": "dft", "energy_above_hull_meV_per_atom": 71, "magnetic_order": "ferrimagnetic"}, "notes_on_the_results": {"notes": ["Every transition is moved up by 0.53 eV, which makes the least direct gap 1.95 eV, as in HSE06. The band gap in HSE06 is 1.57 eV, and without a phonon or the flip of a spin nothing is absorbed between the two.", "The transition across r²SCAN+U+rVV10's least direct gap, at a point near k = (0, 0.63, 0), is weak: its Kane energy 2|p|²/m is 0.34 eV, as a mean over polarisations. No transition at that point up to 3.0 eV higher has a mean Kane energy of 1 eV.", "The polarisations' onsets lie close together: their spread, from where one reaches 1 per μm to where all do, is 0.04 eV.", "Up to 9 eV, the mean ε₂, smoothed by 0.1 eV, has peaks of 2.5 at 2.2 eV, 1.9 at 3.6 eV, 2.4 at 5.5 eV and 2.3 at 6.7 eV.", "Light of 589 nm lies above the direct gap, so the index there is the real part of a complex one, which we haven't tested and which can change fast with the wavelength. The mean index doesn't rise from 656 nm to 486, where it is 2.23 and 1.78, so it has no Abbe number.", "Sunlight (AM1.5G) offers 26.7 mA/cm² above the band gap of 1.57 eV, of which a film 500 nm thick on a mirror, with no reflection at its front, absorbs 15.4 by direct transitions. With only the radiative loss of a perfect absorber with that gap, a film's efficiency would be 17.8%.", "The remaining notes are on the crystal's structure and ground state.", "The crystal's relaxation moved far from the starting structure.", "The crystal's relaxation began in space group P-3m1 with 15 atoms in the primitive cell, and didn't keep that symmetry."]}, "run_times": {"this_property": ["HSE06 single point with band energies, 2 runs (15 atoms, 18 k-points, bands at 7 k-points, spin-polarised): 66 to 87 s each on 16 vCPUs (Intel Xeon).", "PBEsol+U single point, 2 runs (15 atoms, 9 k-points, spin-polarised): 11 to 13 s each on 4 vCPUs (Intel Xeon).", "PBEsol+U search for the lowest filling of the orbitals (15 atoms, 9 k-points, spin-polarised, light settings): 43 s on 4 vCPUs (Intel Xeon).", "r²SCAN+U+rVV10 single point with independent-particle optics (15 atoms, 96 k-points, 24-point k-mesh for the optics, 151 bands, k·p interpolation between the k-points, spin-polarised): 77 s on 16 vCPUs (Intel Xeon).", "r²SCAN+U+rVV10 single point with independent-particle optics (15 atoms, 96 k-points, 1 k-point for the optics, 34 empty bands, spin-polarised): 2.6 min on 16 vCPUs (Intel Xeon).", "Together these used 1.8 vCPU-hours."]}}